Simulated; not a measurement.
{"formula": "In2Se", "space_group": "P6_3/mmc", "property": "relaxed structure and formation energy", "method": {"name": "r²SCAN+rVV10", "program": "dft"}, "notes": ["A learned potential took the relaxation's first steps, and DFT finished it. No distortion of lower symmetry was looked for, except any that an order of spins or orbitals brings, so the crystal may be unstable against one.", "The hull is built from a list of measured and predicted phases of these elements, in the same method. Most of those were relaxed by a learned potential and then loosely by DFT, which in a few left the potential's cell as it was.", "The states at the Fermi level are averaged over about 0.1 eV.", "The formation energy is relative to fcc In and trigonal Se."], "values": {"formation_energy_eV_per_atom": -0.362, "energy_above_hull_meV_per_atom": 74, "cohesive_energy_eV_per_atom": 3.03, "band_gap_eV": 0.0, "states_at_fermi_level_per_eV_per_atom": 0.28, "unenhanced_sommerfeld_coefficient_mJ_per_K2_per_mol_of_atoms": 0.67, "density_g_per_cm3": 6.22, "volume_Å3_per_atom": 27.45, "magnetic_order": "none", "dimensions_of_bonding": 3, "is_polar": false, "nearest_neighbours_Å": {"In–Se": 2.96}, "neighbours": {"In": "3 Se at 2.96 Å and 3 In at 3.15 Å", "Se": "6 In at 2.96 Å [SeIn₆ trigonal prism]"}, "lowest_mixture_of_other_formulas": [{"formula": "InSe", "space_group": "R3m", "share_of_atoms": 0.667, "formation_energy_eV_per_atom": -0.654, "structure_is_from": "the Materials Project"}, {"formula": "In", "share_of_atoms": 0.333}], "energy_above_that_mixture_meV_per_atom": 74}, "measured": ["Measured on In2Se (phase not stated): density 6.17 g/cm³."], "structure": {"cell": {"a": 4.132, "c": 11.139}, "sites": [["In", "4f", "1/3", "2/3", 0.0925], ["Se", "2b", 0, 0, 0.25]], "relaxed_in": "r²SCAN+rVV10", "before_relaxation": {"source": "a calculated one from the Alexandria database", "space_group": "P6_3/mmc", "cell": {"a": 4.201, "c": 11.461}, "sites": [["In", "4f", "1/3", "2/3", 0.0955], ["Se", "2b", 0, 0, 0.25]]}}, "notes_on_the_results": {"notes": ["Through its 3 Se, In shares a face with 1 In, and corners with 12 In (In–Se–In 88 to 132°).", "Another structure of this formula, one from Alexandria in space group P-3m1, lies 25 meV per atom below the crystal. That structure has a formation energy of −0.387 eV per atom and 26.6 Å³ per atom, and is listed with 3 atoms in its primitive cell. On its own mesh of k-points, that structure's gap is zero in r²SCAN+rVV10.", "No moments survive from a start with parallel spins.", "Its electrons could fill whole bands, but these overlap the next by at least 1.72 eV."], "on_the_method": {"known_error": "On compounds with a large volume per atom in our tests, it missed measured formation enthalpies by 0.06 eV per atom and volumes by 1.7% on average. Its competing phases and elements may have used any of our builds. Put on one zero, their energies agreed within 0.13 meV per atom in nine of ten, but about one magnetic run in fifty ended in another state."}}, "run_times": {"relaxation_and_ground_state": ["The learned potential PET-MAD, first guess at the structure, which DFT may not use (6 atoms): 12 s on 4 vCPUs (AMD EPYC).", "r²SCAN+rVV10 single point, 4 runs (6 atoms): from 8 s (324 k-points, light settings) to 12 s (720 k-points) on 4 vCPUs (AMD EPYC), summing to 43 s.", "r²SCAN+rVV10 relaxation (6 atoms, 324 k-points, 6 steps): 15 s on 4 vCPUs (AMD EPYC).", "r²SCAN+rVV10 single point with band energies (6 atoms, 400 k-points, bands at 128 k-points): 7 s on 16 vCPUs (AMD EPYC).", "Together these used 6.5 vCPU-minutes."]}}